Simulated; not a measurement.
{"formula": "Cs2KIrCl6", "space_group": "Fm-3m", "property": "band gap", "method": {"name": "HSE06, without phonons or spin–orbit coupling, but for the values that name the coupling", "program": "dft", "known_error": "We have no test on such crystals, and in our tests on nine compounds of Pd, Pt or Ir without moments, none an oxide, fluoride or chloride, HSE06 missed the measured gap by 0.3 eV on average, either way."}, "notes": ["If this gap lies between the filled and the empty d levels of Ir, excitations within that shell can absorb light far below it.", "The change that spin–orbit coupling makes to the gap is from HSE06 made self-consistent with it."], "values": {"band_gap_eV": 3.55, "gap_type": "direct", "valence_top_at": "X", "conduction_bottom_at": "X", "least_direct_gap_eV": 3.55, "band_gap_with_spin_orbit_eV": 3.35, "least_direct_gap_with_spin_orbit_eV": 3.35}, "structure": {"cell": {"a": 10.533}, "sites": [["Cs", "8c", 0.25, 0.25, 0.25], ["K", "4a", 0, 0, 0], ["Ir", "4b", 0.5, 0.5, 0.5], ["Cl", "24e", 0.2768, 0, 0]], "relaxed_in": "r²SCAN+rVV10", "starting_structure": "a calculated one from the Open Quantum Materials Database"}, "ground_state": {"method": "r²SCAN+rVV10", "program": "dft", "energy_above_hull_meV_per_atom": 0, "band_gap_eV": 2.35, "band_gap_with_spin_orbit_eV": 2.14, "magnetic_order": "none"}, "run_times": {"this_property": ["HSE06 single point with band energies (10 atoms, 3×3×3 k-mesh, bands at 3 k-points): 11 s on 16 vCPUs (AMD EPYC).", "HSE06 single point (10 atoms, 16 k-points): 5 s on 16 vCPUs (AMD EPYC).", "HSE06+SOC single point (10 atoms, 16 k-points): 28 s on 16 vCPUs (AMD EPYC).", "Together these used 12 vCPU-minutes."]}}